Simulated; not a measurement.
{"formula": "Sc2Ir3Si", "space_group": "P6_3/mmc", "property": "electric field gradients and quadrupole couplings", "method": {"name": "r²SCAN", "program": "dft", "known_error": "These runs use's own PAW data, which differ from the ground state's."}, "notes": ["The gradients are for atoms at rest. Vzz is the tensor's principal value of largest size. A coupling is the size of eQVzz/h, for the isotope's tabulated quadrupole moment Q (Stone, IAEA, INDC(NDS)-0833, 2021).", "Spin–orbit coupling is left out, which can move the gradients at and beside Ir. In our tests it moved some heavy elements' by next to nothing, and Bi's in Bi₂Se₃ by over half."], "caution": "Some of these results are doubtful; see the notes after them.", "structure": {"cell": {"a": 5.382, "c": 7.583}, "sites": [["Sc", "4f", "1/3", "2/3", 0.0612], ["Ir", "6h", 0.8304, 0.6608, 0.25], ["Si", "2a", 0, 0, 0]], "relaxed_in": "r²SCAN", "starting_structure": "a guess, made by putting other elements into another crystal's structure, and relaxing or resizing it with learned potentials"}, "values": {"sites": {"Sc": {"Vzz_1e21_V_per_m2": 0.39, "asymmetry": 0.0, "isotope": "45Sc", "quadrupole_coupling_size_MHz": 2.09, "highest_NQR_line_MHz": 0.448}, "Ir": {"Vzz_1e21_V_per_m2": -26.3, "asymmetry": 0.79, "Vzz_axis": "at right angles to c", "isotope": "191Ir", "quadrupole_coupling_size_MHz": 519, "highest_NQR_line_MHz": 285}, "Si": {"Vzz_1e21_V_per_m2": -2.9, "asymmetry": 0.0}}}, "ground_state": {"method": "r²SCAN", "program": "dft", "energy_above_hull_meV_per_atom": 17, "magnetic_order": "none"}, "notes_on_the_results": {"notes": ["By Löwdin's projections in the DFT code, Ir's d orbitals hold 8.08 electrons, and dxy + dx²−y² − (dxz + dyz)/2 − dz² is +0.17, with z along the axis of Vzz. These counts move charge from anions to cations, so they compare only between sites with like neighbours, and to about 0.03 electron. A positive imbalance makes Vzz more positive, but uneven p orbitals, which aren't counted, often outweigh it.", "The gradient at Ir is less sure than the known error says.", "At Sc and Si, a coarser mesh of k-points may change the gradient by up to a quarter, or by 0.04 × 10²¹ V/m² where it is small."]}, "run_times": {"this_property": ["r²SCAN single point with electric field gradients (12 atoms, 1,296 k-points): 99 s on 4 vCPUs (Intel Xeon).", "r²SCAN single point with electric field gradients on a coarser k-mesh as a check (12 atoms, 567 k-points): 12 s on 4 vCPUs (Intel Xeon).", "r²SCAN single point (12 atoms, 567 k-points): 19 s on 4 vCPUs (AMD EPYC).", "Together these used 8.7 vCPU-minutes."]}}